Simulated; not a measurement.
{"formula": "Mg3CdTe4", "space_group": "P-43m", "property": "a dopant's or impurity's charge states, levels and formation energy", "of": {"defect": "Bi on Mg's site"}, "series": ["Guests on Mg's site in Mg3CdTe4 (P-43m)", "Bi on Mg's site in different crystals"], "results": {"r²SCAN+rVV10": {"method": {"name": "r²SCAN+rVV10 supercell at one k-point, searched from several starting structures in PBEsol, corrected for its size, and set against HSE06's band edges, with the energies of the states that are stable or nearly so from a larger supercell of 96 atoms", "program": "VASP 6.6.1 for the supercells and the alignment of the band edges, and our DFT code for the host's permittivities, gap in HSE06 and competing phases, with our own scripts for the search, the relaxations and the size correction", "known_error": "As it's run here, against 16 measured levels of s and p elements on a site (12 in Si or Ge), this method was 0.09 eV off on average, or 7% of the gap (34% at worst), where guessing mid-gap is 31% off. That passed our mark. It gave no value for 2 more. The tests of the method as it's run here weren't blind: the calculation, and our rules for which values count, were refined after results on those cases had been seen, though nothing was fitted to them. Formation energies were checked only for 8 interstitial 3d metals in Si, and were 0.43 eV (16%) from measured ones on average, and mostly too low.", "formation_energies": "They are VASP's, all lowered by 0.01 eV, which is our DFT code's difference from it on single points at a charge of +1, each with its own elements. That is because VASP's PAW files here are lighter."}, "values": {"host_band_gap_in_HSE06_eV": 2.75, "stable_charges": [1, 0, -1], "transition_levels": [{"charges": "+1/0", "above_valence_band_eV": 1.88, "below_conduction_band_eV": 0.87}, {"charges": "0/-1", "above_valence_band_eV": 2.38, "below_conduction_band_eV": 0.37}], "formation_energy_with_fermi_level_at_valence_band_top_eV": {"+3": 0.28, "+2": -0.35, "+1": -0.36, "0": 1.52, "-1": 3.91, "-2": 6.99, "-3": 10.24}, "formation_energy_with_fermi_level_in_mid_gap_eV": 1.02, "growth_for_these_energies": {"favours_the_defect": "most", "chemical_potentials_from_elements_at_0_K_eV": {"Bi": 0.0, "Mg": -1.61}, "in_equilibrium_with": ["solid Bi₈Te₇ from the Materials Project", "solid Bi₂Te₃ from the Materials Project", "solid MgTe from the Materials Project"]}, "unpaired_electrons": {"+1": 0, "0": 1, "-1": 0}, "capture_of_a_carrier": {"charge_before": 0, "captures": "hole", "zero_phonon_line_eV": 1.88, "relaxation_energy_eV": 0.82, "mean_phonon_energy_meV": 11, "huang_rhys_factor": 74.4, "classical_barrier_to_nonradiative_capture_eV": 0.34, "emission_peak_if_radiative_eV": 1.06, "emission_width_at_300_K_eV": 0.49}}, "bader_charges": {"method": "Bader's partition of r²SCAN+rVV10's density in our DFT code, on VASP's structures and spins, in units of e. They are usually much smaller than formal charges.", "by_the_cell's_charge": {"+1": {"guest": 0.82, "atom_that_it_replaces": 1.6, "nearest_neighbours": [{"element": "Te", "count": 4, "mean_charge": -1.02, "in_the_perfect_crystal": -1.36}]}, "0": {"guest": 0.54, "atom_that_it_replaces": 1.6, "nearest_neighbours": [{"element": "Te", "count": 4, "mean_charge": -1.1, "in_the_perfect_crystal": -1.36}]}, "−1": {"guest": 0.07, "atom_that_it_replaces": 1.6, "nearest_neighbours": [{"element": "Mg", "count": 2, "mean_charge": 1.6, "in_the_perfect_crystal": 1.6}, {"element": "Te", "count": 3, "mean_charge": -1.12, "in_the_perfect_crystal": -1.36}]}}}, "second_code": {"method": "Our DFT code repeated the stable states in r²SCAN+rVV10 as single points on VASP's structures and spins, with its own PAW files and its own energies of the elements. It then searched each for a lower electronic state, with the spin free and the atoms held. The structures, the band edges, any change in a larger supercell and any hydrogen-like estimate are taken from the first calculation, so those aren't checked.", "levels_above_valence_band": {"(+1/0)": {"VASP_eV": 1.88, "dft_eV": 1.89, "difference_as_percent_of_the_gap": 0.1}, "(0/−1)": {"VASP_eV": 2.38, "dft_eV": 2.38, "difference_as_percent_of_the_gap": 0.0}}, "formation_energy_from_the_elements_in_mid_gap": {"VASP_eV": 2.63, "dft_eV": 2.62, "difference_as_percent": -0.4}, "search_by_charge": {"+1": "It found no state more than 0.05 eV lower.", "0": "It found no state more than 0.05 eV lower.", "−1": "It found no state more than 0.05 eV lower."}}, "g0w0": {"method": "Our DFT code ran G₀W₀ from r²SCAN, without spin–orbit coupling, on the host's own cell, with a k-mesh of 3×3×3, and on the defect's closed shells, with the supercell's 48 sites and one k-point. A closed shell's quasiparticle gives the level with the atoms held, and our own code corrects that for the cell's size, taking its charge as a point. VASP's energy of the relaxation that follows is added where an electron leaves, and subtracted where one arrives. A level that takes several electrons at once is the mean of its steps. These levels weren't converged in the cell's size or checked against measurements, and a d or f level can depend strongly on the functional from which G₀W₀ starts.", "host's_gap_eV": 3.29, "levels": {"(+1/0)": {"r²SCAN+rVV10's_level_as_percent_of_HSE06's_gap": 68, "G₀W₀'s_level_above_its_valence_band_eV": 2.22, "as_percent_of_its_gap": 68, "steps": [{"from_charge": 1, "to_charge": 0, "G₀W₀'s_level_with_the_atoms_held_eV": 3.0, "r²SCAN+rVV10's_relaxation_energy_eV": 0.78, "change_in_a_larger_supercell_eV": 0.01}]}, "(0/−1)": {"r²SCAN+rVV10's_level_as_percent_of_HSE06's_gap": 87, "G₀W₀'s_level_above_its_valence_band_eV": 2.64, "as_percent_of_its_gap": 80, "steps": [{"from_charge": -1, "to_charge": 0, "G₀W₀'s_level_with_the_atoms_held_eV": 2.1, "r²SCAN+rVV10's_relaxation_energy_eV": 0.49, "change_in_a_larger_supercell_eV": 0.04}]}}}}, "HSE06": {"method": {"name": "HSE06 supercell at one k-point, with the atoms relaxed from where r²SCAN+rVV10 left them after a search in PBEsol, and corrected for its size, with r²SCAN+rVV10's changes of energy in a larger supercell of 96 atoms", "program": "Our DFT code, after the semilocal runs in VASP 6.6.1, with our own scripts for the search, the relaxations and the size correction", "known_error": "As it's run here, against 18 measured levels of s and p elements on a site (13 in Si or Ge), this method was 0.08 eV off on average, or 9% of the gap (36% at worst), and mostly too high, where guessing mid-gap is 32% off. That passed our mark. The tests of the method as it's run here weren't blind: the calculation, and our rules for which values count, were refined after results on those cases had been seen, though nothing was fitted to them."}, "values": {"host_band_gap_eV": 2.75, "stable_charges": [1, 0, -1], "transition_levels": [{"charges": "+1/0", "above_valence_band_eV": 1.88, "below_conduction_band_eV": 0.87}, {"charges": "0/-1", "above_valence_band_eV": 2.3, "below_conduction_band_eV": 0.45}], "capture_of_a_carrier": {"charge_before": 0, "captures": "hole", "zero_phonon_line_eV": 1.88, "relaxation_energy_eV": 0.81, "mean_phonon_energy_meV": 12, "huang_rhys_factor": 67.4, "classical_barrier_to_nonradiative_capture_eV": 0.36, "emission_peak_if_radiative_eV": 1.07, "emission_width_at_300_K_eV": 0.49}}}, "DD-RSH-CAM": {"method": {"name": "DD-RSH-CAM supercell at one k-point, with the atoms relaxed from where r²SCAN+rVV10 left them after a search in PBEsol, and corrected for its size, with r²SCAN+rVV10's changes of energy in a larger supercell of 96 atoms", "program": "Our DFT code, after the semilocal runs in VASP 6.6.1, with our own scripts for the search, the relaxations and the size correction", "known_error": "As it's run here, against 16 measured levels of s and p elements on a site (13 in Si or Ge), this method was 0.10 eV off on average, or 10% of the gap (42% at worst), and mostly too high, where guessing mid-gap is 31% off. That passed our mark. It gave no value for 2 more. The tests of the method as it's run here weren't blind: the calculation, and our rules for which values count, were refined after results on those cases had been seen, though nothing was fitted to them."}, "values": {"host_band_gap_eV": 3.36, "stable_charges": [2, 1, 0, -1], "transition_levels": [{"charges": "+2/+1", "above_valence_band_eV": 0.25, "below_conduction_band_eV": 3.11}, {"charges": "+1/0", "above_valence_band_eV": 2.17, "below_conduction_band_eV": 1.18}, {"charges": "0/-1", "above_valence_band_eV": 2.62, "below_conduction_band_eV": 0.74}], "capture_of_a_carrier": {"charge_before": 0, "captures": "hole", "zero_phonon_line_eV": 2.17, "relaxation_energy_eV": 0.83, "mean_phonon_energy_meV": 12, "huang_rhys_factor": 67.7, "classical_barrier_to_nonradiative_capture_eV": 0.54, "emission_peak_if_radiative_eV": 1.34, "emission_width_at_300_K_eV": 0.49}}}}, "agreement": "The functionals r²SCAN+rVV10, HSE06 and DD-RSH-CAM agree that this defect can turn positive (a donor level) or negative (an acceptor level), but not on its charges: in r²SCAN+rVV10 and HSE06 it is stable at a charge of +1, 0 and −1; in DD-RSH-CAM at +2, +1, 0 and −1. A level counts here however deep it is, and needn't dope the crystal. Of the levels that can be compared, (0/−1) differs most: r²SCAN+rVV10, HSE06 and DD-RSH-CAM put it 87%, 84% and 78% of the way up their gaps, and differ by 9% of the gap. These results aren't independent: the hybrids start from r²SCAN+rVV10's structures and spins, or from each other's, and try no other charge, and r²SCAN+rVV10 takes HSE06's band edges.", "formation_energy_from_the_elements_in_mid_gap": {"about": "The guest comes from its element at 0 K, and any atom that it replaces returns to its own, so no compound limits their chemical potentials. The Fermi level is in the middle of HSE06's gap, and each method has its own lowest charge there. The elements have r²SCAN's structures and magnetic orders in each method, but for weak moments and moves worth under 0.05 eV, and any change that r²SCAN found in a larger supercell is added in each. Unless it's noted otherwise, the r²SCAN and rev-vdW-DF2 values are VASP's, shifted by our DFT code's difference from it on single points in r²SCAN. The HSE06 value comes from the same code and supercells as its levels, with no dispersion forces. The rev-vdW-DF2 value comes from single points in VASP on r²SCAN's structures and spins, at each charge within 0.5 eV of the lowest in r²SCAN. HSE06's and rev-vdW-DF2's formation energies haven't been checked against measurements.", "r²SCAN+rVV10": {"program": "VASP, shifted towards our DFT code", "charge": 1, "energy_eV": 2.62}, "HSE06": {"program": "our DFT code", "charge": 1, "energy_eV": 2.67, "by_charge_with_fermi_level_at_valence_band_top_eV": {"+1": 1.29, "0": 3.17, "−1": 5.47}}, "rev-vdW-DF2": {"program": "VASP, shifted towards our DFT code", "charge": 1, "energy_eV": 2.4}, "agreement": {"on_the_sign": "they agree", "spread_eV": 0.27, "spread_as_percent_of_the_mean_size": 11}}, "explaining_quantities": {"about": "These are for the first supercell, and the charges that came out stable, except those whose energy is only an estimate. Each functional relaxes from the last one's structure, and stops once it's predicted to gain under 8 meV more (16 in r²SCAN, after its first step), so distances may be a few hundredths of an Å off its own minimum, or still the last one's. One k-point can split bonds that should be equal, by as much as 6% for a soft centre in a narrow gap, and so a splitting of that size doesn't show a real distortion. A guest's move off its site may be false too. Orbitals are Kohn–Sham ones at the supercell's one k-point, which misses the band edges, and count from that functional's own valence-band top with no correction for the cell's charge, so they aren't transition levels. The nearest atoms needn't all be bonded.", "host_band_edges_on_r²SCAN+rVV10's_structure_with_the_mean_potentials_aligned": {"r²SCAN+rVV10": {"valence_band_top_eV": 0.0, "conduction_band_bottom_eV": 2.4}, "HSE06": {"valence_band_top_eV": -0.29, "conduction_band_bottom_eV": 2.46}}, "host_static_permittivity_in_r²SCAN_principal_values": [7.9, 7.9, 7.9], "r²SCAN+rVV10": {"moments_and_shares": "within VASP's atomic spheres", "nearest_atoms_of_the_replaced_atom_Å": {"Te": [2.79, 2.78, 2.79, 2.79]}, "by_charge": {"+1": {"no_atom_moved_in_this_functional": true, "nearest_atoms_Å": {"Te": [3.0, 3.01, 3.01, 3.01]}, "guest_off_its_site_Å": 0.01, "largest_move_of_a_host_atom_Å": 0.23, "the_cell's_moment_μB": 0, "highest_filled_orbital": {"eV": 0.13, "percent_on_the_guest": 12}, "lowest_empty_orbital": {"eV": 2.37, "percent_on_the_guest": 51}}, "0": {"nearest_atoms_Å": {"Te": [3.03, 3.03, 3.04, 3.48]}, "guest_off_its_site_Å": 0.84, "largest_move_of_a_host_atom_Å": 0.43, "the_cell's_moment_μB": 1, "moment_on_the_guest_μB": 0.47, "highest_filled_orbital": {"eV": 1.17, "percent_on_the_guest": 61}, "lowest_empty_orbital": {"eV": 2.14, "percent_on_the_guest": 67}}, "-1": {"nearest_atoms_Å": {"Te": [3.05, 3.05, 3.05], "Mg": [3.36, 3.4]}, "guest_off_its_site_Å": 1.13, "largest_move_of_a_host_atom_Å": 0.53, "the_cell's_moment_μB": 0, "highest_filled_orbital": {"eV": 1.6, "percent_on_the_guest": 63}, "lowest_empty_orbital": {"eV": 2.9, "percent_on_the_guest": 41}}}}, "HSE06": {"moments_and_shares": "Hirshfeld's and Voronoi's, in our DFT code", "nearest_atoms_of_the_replaced_atom_Å": {"Te": [2.79, 2.78, 2.79, 2.79]}, "by_charge": {"+1": {"no_atom_moved_in_this_functional": true, "nearest_atoms_Å": {"Te": [3.0, 3.01, 3.01, 3.01]}, "guest_off_its_site_Å": 0.01, "largest_move_of_a_host_atom_Å": 0.23, "the_cell's_moment_μB": 0, "highest_filled_orbital": {"eV": 0.22, "percent_on_the_guest": 9}, "lowest_empty_orbital": {"eV": 2.79, "percent_on_the_guest": 38}}, "0": {"nearest_atoms_Å": {"Te": [3.01, 3.01, 3.02, 3.44]}, "guest_off_its_site_Å": 0.78, "largest_move_of_a_host_atom_Å": 0.41, "the_cell's_moment_μB": 1, "moment_on_the_guest_μB": 0.58, "highest_filled_orbital": {"eV": 1.28, "percent_on_the_guest": 47}, "lowest_empty_orbital": {"eV": 2.56, "percent_on_the_guest": 50}}, "-1": {"nearest_atoms_Å": {"Te": [3.03, 3.03, 3.03, 3.73], "Mg": [3.43, 3.46]}, "guest_off_its_site_Å": 1.06, "largest_move_of_a_host_atom_Å": 0.51, "the_cell's_moment_μB": 0, "highest_filled_orbital": {"eV": 1.67, "percent_on_the_guest": 46}, "lowest_empty_orbital": {"eV": 3.37, "percent_on_the_guest": 28}}}}, "DD-RSH-CAM": {"moments_and_shares": "Hirshfeld's and Voronoi's, in our DFT code", "nearest_atoms_of_the_replaced_atom_Å": {"Te": [2.78, 2.78, 2.78, 2.78]}, "by_charge": {"+2": {"nearest_atoms_Å": {"Te": [2.93, 2.93, 2.93, 2.93]}, "guest_off_its_site_Å": 0.01, "largest_move_of_a_host_atom_Å": 0.17, "the_cell's_moment_μB": 1, "moment_on_the_guest_μB": 0.01, "highest_filled_orbital": {"eV": -0.03, "percent_on_the_guest": 10}, "lowest_empty_orbital": {"eV": 1.1, "percent_on_the_guest": 10}}, "+1": {"no_atom_moved_in_this_functional": true, "nearest_atoms_Å": {"Te": [3.0, 3.0, 3.01, 3.01]}, "guest_off_its_site_Å": 0.01, "largest_move_of_a_host_atom_Å": 0.23, "the_cell's_moment_μB": 0, "highest_filled_orbital": {"eV": 0.29, "percent_on_the_guest": 9}, "lowest_empty_orbital": {"eV": 3.32, "percent_on_the_guest": 40}}, "0": {"nearest_atoms_Å": {"Te": [3.0, 3.01, 3.02, 3.44]}, "guest_off_its_site_Å": 0.78, "largest_move_of_a_host_atom_Å": 0.41, "the_cell's_moment_μB": 1, "moment_on_the_guest_μB": 0.59, "highest_filled_orbital": {"eV": 1.32, "percent_on_the_guest": 47}, "lowest_empty_orbital": {"eV": 3.09, "percent_on_the_guest": 50}}, "-1": {"nearest_atoms_Å": {"Te": [3.03, 3.03, 3.03, 3.74], "Mg": [3.44, 3.47]}, "guest_off_its_site_Å": 1.06, "largest_move_of_a_host_atom_Å": 0.51, "the_cell's_moment_μB": 0, "highest_filled_orbital": {"eV": 1.75, "percent_on_the_guest": 46}, "lowest_empty_orbital": {"eV": 3.95, "percent_on_the_guest": 30}}}}}, "structure": {"host": {"relaxed_in": "r²SCAN+rVV10", "relaxed_by": "our DFT code", "cell": {"a": 6.458}, "sites": [["Mg", "3c", 0, 0.5, 0.5], ["Cd", "1a", 0, 0, 0], ["Te", "4e", 0.2529, 0.2529, 0.2529]], "starting_structure": "an ordered model of a disordered alloy, made by putting other elements into a structure from the Materials Project or the Crystallography Open Database and relaxing it with the learned potential PET-OMat"}, "defect_in_r²SCAN+rVV10": {"supercell_vectors_Å": [[6.458, -6.458, 6.458], [6.458, -6.458, -6.458], [6.458, 12.917, 0.0]], "the_16_nearest_atoms_from_the_guest_by_charge_Å": {"+1": [["Te", 1.74, 1.72, 1.73], ["Te", 1.75, -1.72, -1.73], ["Te", -1.73, 1.75, -1.74], ["Te", -1.75, -1.72, 1.75], ["Mg", -3.27, -0.04, -3.26], ["Mg", -3.28, 3.26, 0.04], ["Mg", 3.27, -3.27, 0.05], ["Mg", -3.28, -3.27, -0.02], ["Mg", 3.29, 0.06, -3.28], ["Mg", 3.28, 3.29, -0.03], ["Mg", 3.29, -0.03, 3.29], ["Mg", -3.29, 0.03, 3.3], ["Cd", -0.05, -3.3, -3.3], ["Cd", -0.05, 3.31, 3.3], ["Cd", 0.08, 3.32, -3.31], ["Cd", 0.03, -3.32, 3.31]], "0": [["Te", -1.31, 2.36, -1.37], ["Te", 2.38, -1.31, -1.34], ["Te", -1.32, -1.35, 2.39], ["Te", 2.05, 1.98, 2.0], ["Mg", -2.75, 0.46, -2.78], ["Mg", -2.75, -2.79, 0.5], ["Cd", 0.53, -2.84, -2.84], ["Te", -4.3, -1.15, -1.13], ["Te", -1.12, -4.37, -1.12], ["Te", -1.12, -1.14, -4.37], ["Mg", -2.75, 3.78, 0.54], ["Mg", 3.79, -2.79, 0.55], ["Mg", -2.78, 0.52, 3.82], ["Mg", 3.83, 0.55, -2.81], ["Cd", 0.59, -2.85, 3.84], ["Cd", 0.6, 3.85, -2.85]], "-1": [["Te", -1.07, 2.55, -1.28], ["Te", -1.02, -1.28, 2.58], ["Te", 2.54, -1.2, -1.19], ["Mg", -2.28, -2.44, 0.41], ["Mg", -2.3, 0.39, -2.47], ["Te", 2.36, 2.12, 2.11], ["Cd", 0.82, -2.78, -2.79], ["Te", -4.18, -1.08, -1.07], ["Te", -0.81, -4.31, -1.06], ["Te", -0.82, -1.07, -4.33], ["Mg", -2.44, 3.92, 0.66], ["Mg", -2.45, 0.63, 3.93], ["Mg", 4.0, -2.68, 0.66], ["Mg", 4.05, 0.62, -2.65], ["Cd", 0.87, 3.96, -2.75], ["Cd", 0.98, -2.78, 3.92]]}}}, "notes": {"on all the methods": ["Charges from +3 to −3 were calculated, in a supercell of 48 atoms whose images lie 11.2 Å apart. There, at one mean-value k-point, away from Γ, VASP relaxed 82 defect structures with PBEsol, and then, with r²SCAN+rVV10, the best at each charge that the defect held. A relaxation stops, often at its first step in the second functional, once it is predicted to gain under 4 meV more in the first or 8 meV in the second (16 after its first step), and that gain is counted. One that runs out of steps may have up to 50 meV left. The size correction (after Kumagai and Oba) uses a static permittivity of 7.9. Of the structures in PBEsol, 44 began from random distortions, at charges of +2, +1, 0, −1 and −2. Where PBEsol left other forms near the best there, the lowest few were relaxed in r²SCAN+rVV10 too. Last, twelve in PBEsol began from the best structure of a nearby charge. That stage found no clearly lower state that is counted. Since the first supercell's size can decide between close structures, three more of them, at charges of 0 and −1, were relaxed in r²SCAN+rVV10 in a larger one too. No clearly lower state came of that.", "Only the nearest neighbours are listed, so longer bonds may be left out.", "Every value leaves out spin–orbit coupling, which in r²SCAN+rVV10 narrows the host's gap by 0.26 eV (11%).", "The host was relaxed with its symmetry kept. On a coarser k-mesh that both codes took, VASP's gap with the supercell's PAW files differs from our DFT code's in HSE06 by −0.081 eV (−3.0%), and in DD-RSH-CAM by −0.085 eV (−2.5%). The conduction-band bottom is set by our DFT code's gap, so depths below it from VASP's cells would change by as much against VASP's own.", "DD-RSH-CAM's share of exact exchange comes from the electronic permittivity in r²SCAN, and wasn't made self-consistent. Fitted to the screening in the random-phase approximation on r²SCAN's bands, its inverse range is 1.11 Å⁻¹.", "The search can still miss a lower structure. In 91 settled defects of a random sample, twelve further random starting structures at each charge that they held lowered the least energy at some Fermi level by over 0.1 eV in 11, in r²SCAN's first supercell. The median of those falls was 0.4 eV (17% of the gap), and the largest 1.9 eV. Counting unstable charges too, 27 of 424 states fell by over 0.1 eV. This record's values include no such further random structures.", "To scale any error here, 0.1 eV is 3.6% of this crystal's gap in HSE06. The tests and other runs of ours that the methods' notes cite mostly used earlier builds of the programs."], "on r²SCAN+rVV10": ["Aligned by the mean electrostatic potential, HSE06's valence-band top lies 0.29 eV below r²SCAN+rVV10's, and its conduction-band bottom 0.06 eV above r²SCAN+rVV10's, whose gap is 2.40 eV with the supercell's settings. Unless it is said below, a deep level stays put while those edges move, so its depth changes by that edge's shift.", "With r²SCAN+rVV10, VASP also relaxed the states that are stable or nearly so in a larger supercell, of 96 atoms whose images lie 15.8 Å apart, and corrected them likewise. That changed their energies by −0.07 eV at +2, −0.04 eV at +1, −0.03 eV at 0, +0.01 eV at −1 and +0.19 eV at −2. The results include those changes, while the structures and the relaxation that follows a capture are the first cell's. Any other charge takes the change of the nearest one that was repeated. Counting from the valence-band top, the first cell alone gave (+1/0) at 1.88 eV; (0/−1) at 2.34 eV.", "At a charge of +1, it has 4 Te at 3.01 Å, where Mg had 4 Te at 2.79 Å. At a charge of 0, with one unpaired electron and 76% of the atoms' spin on one Bi, it has 4 Te at 3.03 to 3.48 Å, where Mg had 4 Te at 2.79 Å, and lies 0.8 Å off the site. At a charge of −1, it has 3 Te at 3.05 Å and 2 Mg at 3.36 to 3.40 Å, where Mg had 4 Te at 2.79 Å (of which 1 Te is now 3.81 Å away), and lies 1.1 Å off the site.", "These energies put the crystal 1 meV per atom above its competing phases of other formulas, which is within the functional's error, so it is taken as level with them, which narrows the chemical potentials' range or fixes them.", "At a charge of 0 the defect can capture a hole from the valence-band top, which frees 1.88 eV. The atoms then move, by 13.3 amu^½ Å in mass-weighted distance, and give 0.82 eV to phonons, so the emission peaks at 1.06 eV. Of that relaxation, 0.07 eV is the correction for the cell's size, mostly for the ions' polarisation beyond it. The motion and its forces are only those within the cell. By the forces that set off that motion, the phonons' mean energy is 11 meV, and so the Huang–Rhys factor is 74. That makes the band 0.22 eV wide at half its height in the cold, and 0.49 eV at 300 K. The two states' parabolas cross 0.34 eV up, which is the classical barrier to capture without light. Any error in HSE06's gap passes into these energies. Stiff modes rule the phonons' mean energy, so the Huang–Rhys factor is a lower bound. In our tests of an earlier version of this method in GaN, emission peaks were 0.15 to 0.9 eV too low, or 4 to 26% of its gap.", "Spin–orbit coupling is left out, and could move a level in the 6p shell of Bi by half an eV or more, though hardly one in its 6s shell.", "With the Fermi level less than 0.36 eV above the valence-band top its energy is below zero, so it would form until it had pushed the Fermi level back.", "The size correction reaches 2.0 eV in the first supercell, so the energy at a charge of +3 is less sure. HSE06 often makes so wide a gap too narrow, by a few tenths of an eV or, in the widest, by over 2 eV, so levels may lie further from one edge or both than is given, and one just inside the true gap may be missed. The edges' error also passes into the formation energies of charged states, and of those with a shallow or localised carrier.", "The chemical potentials rest on energies at 0 K in r²SCAN+rVV10, by our DFT code, of the elements, the host and any competing phases, each relaxed within its symmetry and searched for lower magnetic states in small cells. Those phases were picked from lists of known and predicted crystals by earlier calculations and learned potentials' estimates, so one may have been missed. Unmeasured cells that seem to be only the host with a little of the guest weren't counted.", "The potentials depend on a compound of which our lists have no measured structure. If it isn't really so stable, the defect would usually cost less."], "on HSE06": ["Our DFT code then relaxed the perfect cell and seven of the defect's structures in HSE06, on the same lattice but without dispersion forces. The perfect cell's atoms hardly moved. The valence-band top and the gap of 2.75 eV are HSE06's by our DFT code for the crystal's own cell, whose atoms were relaxed likewise, but on a k-mesh and with its symmetry kept. That hardly changed the gap.", "At each structure's end our DFT code searched for a lower electronic state, with the net spin free. The atoms were held in that search, so it can miss a state that is lower only once they have moved. For the states that count it found none more than 0.03 eV lower.", "With r²SCAN+rVV10, VASP also relaxed the states that are stable or nearly so in a larger supercell, of 96 atoms whose images lie 15.8 Å apart, and corrected them likewise. That changed their energies by −0.07 eV at +2, −0.04 eV at +1, −0.03 eV at 0, +0.01 eV at −1 and +0.19 eV at −2. HSE06 wasn't run in that cell, and its energies at those charges are given the same changes. Any other charge takes the change of the nearest one that was repeated.", "As the Fermi level rises through the gap, the defect's charge goes from +1 to 0, then −1. (+1/0) lies 1.88 eV above the valence-band top and 0.87 eV below the conduction-band bottom. (0/−1) lies 2.30 eV above the valence-band top and 0.45 eV below the conduction-band bottom.", "Counting from the valence-band top, the study from r²SCAN+rVV10's energies, in the same gap, has (+1/0) at 1.88 eV; (0/−1) at 2.39 eV.", "At a charge of +1, it has 4 Te at 3.01 Å, where Mg had 4 Te at 2.79 Å. At a charge of 0, with one unpaired electron and 58% of the atoms' spin on one Bi, it has 4 Te at 3.01 to 3.44 Å, where Mg had 4 Te at 2.79 Å, and lies 0.8 Å off the site. At a charge of −1, it has 3 Te at 3.03 Å and 2 Mg at 3.43 to 3.46 Å, where Mg had 4 Te at 2.79 Å (of which 1 Te is now 3.73 Å away), and lies 1.1 Å off the site.", "The defect's own relaxation in HSE06 gained 0.03 eV at +3, 0.01 eV at +2, 0.00 eV at +1, 0.01 eV at 0, 0.01 eV at −1, 0.01 eV at −2 and 0.01 eV at −3.", "At a charge of 0 the defect can capture a hole from the valence-band top, which frees 1.88 eV. The atoms then move, by 12.5 amu^½ Å in mass-weighted distance, and give 0.81 eV to phonons, so the emission peaks at 1.07 eV. Of that relaxation, 0.07 eV is the correction for the cell's size, mostly for the ions' polarisation beyond it. The motion and its forces are only those within the cell. By the forces that set off that motion, the phonons' mean energy is 12 meV, and so the Huang–Rhys factor is 67. That makes the band 0.23 eV wide at half its height in the cold, and 0.49 eV at 300 K. The two states' parabolas cross 0.36 eV up, which is the classical barrier to capture without light. Any error in HSE06's gap passes into these energies. Stiff modes rule the phonons' mean energy, so the Huang–Rhys factor is a lower bound. This hybrid's light, as it's calculated here, wasn't checked against measurement.", "Spin–orbit coupling is left out, and could move a level in the 6p shell of Bi by half an eV or more, though hardly one in its 6s shell.", "HSE06 often makes so wide a gap too narrow, by a few tenths of an eV or, in the widest, by over 2 eV, so levels may lie further from one edge or both than is given, and one just inside the true gap may be missed."], "on DD-RSH-CAM": ["Our DFT code then relaxed the perfect cell and seven of the defect's structures in DD-RSH-CAM, on the same lattice but without dispersion forces. The perfect cell's atoms moved by up to 0.01 Å, which gained 0.00 eV, and the defect's structures were given the same moves beforehand. The valence-band top and the gap of 3.36 eV are DD-RSH-CAM's by our DFT code for the crystal's own cell, whose atoms were relaxed likewise, but on a k-mesh and with its symmetry kept. That narrowed the gap by 0.01 eV. DD-RSH-CAM's share of exact exchange falls from 100% at short range to 18% at long range, which is the inverse of the crystal's electronic permittivity, and is half way between at 0.4 Å.", "At each structure's end our DFT code searched for a lower electronic state, with the net spin free. The atoms were held in that search, so it can miss a state that is lower only once they have moved. For the states that count it found none more than 0.03 eV lower.", "With r²SCAN+rVV10, VASP also relaxed the states that are stable or nearly so in a larger supercell, of 96 atoms whose images lie 15.8 Å apart, and corrected them likewise. That changed their energies by −0.07 eV at +2, −0.04 eV at +1, −0.03 eV at 0, +0.01 eV at −1 and +0.19 eV at −2. DD-RSH-CAM wasn't run in that cell, and its energies at those charges are given the same changes. Any other charge takes the change of the nearest one that was repeated.", "As the Fermi level rises through the gap, the defect's charge goes from +2 to +1, then 0, then −1. (+2/+1) lies 0.25 eV above the valence-band top and 3.11 eV below the conduction-band bottom. (+1/0) lies 2.17 eV above the valence-band top and 1.18 eV below the conduction-band bottom. (0/−1) lies 2.62 eV above the valence-band top and 0.74 eV below the conduction-band bottom.", "Counting from the valence-band top, the study from r²SCAN+rVV10's energies, in HSE06's gap of 2.8 eV, has (+1/0) at 1.88 eV; (0/−1) at 2.39 eV. That puts (+1/0) 0.87 eV and (0/−1) 0.37 eV below HSE06's conduction-band bottom.", "At a charge of +2, with one unpaired electron and 78% of the atoms' spin on four Te, it has 4 Te at 2.93 Å, where Mg had 4 Te at 2.78 Å. At a charge of +1, it has 4 Te at 3.00 Å, where Mg had 4 Te at 2.78 Å. At a charge of 0, with one unpaired electron and 59% of the atoms' spin on one Bi, it has 4 Te at 3.00 to 3.44 Å, where Mg had 4 Te at 2.78 Å, and lies 0.8 Å off the site. At a charge of −1, it has 3 Te at 3.03 Å and 2 Mg at 3.44 to 3.47 Å, where Mg had 4 Te at 2.78 Å (of which 1 Te is now 3.74 Å away), and lies 1.1 Å off the site.", "At a charge of −3 it can rearrange, but the best such structure that was found misses being stable by 0.31 eV where it comes nearest: it has 1 Cd at 2.85 Å, 1 Mg at 2.86 Å and 2 Te at 2.98 to 3.34 Å, where Mg had 4 Te at 2.78 Å (of which 2 Te are now 3.80 to 3.90 Å away), and lies 1.8 Å off the site, and one Te atom has moved 1.7 Å away from the defect's site.", "The defect's own relaxation in DD-RSH-CAM gained 0.05 eV at +3, 0.01 eV at +2, 0.00 eV at +1, 0.01 eV at 0, 0.01 eV at −1, 0.02 eV at −2 and 0.01 eV at −3.", "At a charge of 0 the defect can capture a hole from the valence-band top, which frees 2.17 eV. The atoms then move, by 12.4 amu^½ Å in mass-weighted distance, and give 0.83 eV to phonons, so the emission peaks at 1.34 eV. Of that relaxation, 0.07 eV is the correction for the cell's size, mostly for the ions' polarisation beyond it. The motion and its forces are only those within the cell. By the forces that set off that motion, the phonons' mean energy is 12 meV, and so the Huang–Rhys factor is 68. That makes the band 0.24 eV wide at half its height in the cold, and 0.49 eV at 300 K. The two states' parabolas cross 0.54 eV up, which is the classical barrier to capture without light. Any error in DD-RSH-CAM's gap passes into these energies. Stiff modes rule the phonons' mean energy, so the Huang–Rhys factor is a lower bound. This hybrid's light, as it's calculated here, wasn't checked against measurement.", "Spin–orbit coupling is left out, and could move a level in the 6p shell of Bi by half an eV or more, though hardly one in its 6s shell. That near the valence-band top, and at so high a charge, (+2/+1) may not lie in the gap at all, given the error of the correction for the cell's size."]}, "run_times": ["HSE06 single point, with a search for lower states, in our DFT code, 2 runs (48 atoms): 160 to 240 s each on 8 vCPUs (AMD EPYC, Intel Xeon).", "HSE06 relaxation, with a search for lower states, in our DFT code, 8 runs (48 atoms): 78 to 1,001 s each on 8 vCPUs (AMD EPYC, Intel Xeon).", "HSE06 band edges of the host in our DFT code (8 atoms): 6 s on 16 vCPUs (AMD EPYC).", "HSE06 relaxation of the host's own cell in our DFT code (8 atoms): 12 s on 8 vCPUs (Intel Xeon).", "HSE06 band edges of the host in our DFT code (8 atoms): 13 s on 8 vCPUs (Intel Xeon).", "DD-RSH-CAM single point, with a search for lower states, in our DFT code, 2 runs (48 atoms): 204 to 216 s each on 8 vCPUs (AMD EPYC, Intel Xeon).", "DD-RSH-CAM relaxation, with a search for lower states, in our DFT code, 8 runs (48 atoms): 153 to 1,711 s each on 8 vCPUs (AMD EPYC, Intel Xeon).", "DD-RSH-CAM band edges of the host in our DFT code (8 atoms): 9 s on 16 vCPUs (AMD EPYC).", "DD-RSH-CAM relaxation of the host's own cell in our DFT code (8 atoms): 51 s on 8 vCPUs (Intel Xeon).", "DD-RSH-CAM band edges of the host in our DFT code (8 atoms): 52 s on 8 vCPUs (Intel Xeon).", "HSE06 single point of a reference in our DFT code, 2 runs (2 atoms): 16 to 17 s each on 8 vCPUs (AMD EPYC).", "r²SCAN+rVV10 single point, with a search for lower states, in our DFT code, 4 runs (48 atoms): 87 to 237 s each on 8 vCPUs (Intel Xeon).", "r²SCAN+rVV10 single point of a reference in our DFT code, 2 runs (2 atoms): 4 s each on 8 vCPUs (AMD EPYC).", "G₀W₀ of the host in our DFT code (8 atoms): 9 s on 16 vCPUs (AMD EPYC).", "G₀W₀ of a doped supercell in our DFT code, 2 runs (48 atoms): 68 to 283 s each on 16 vCPUs (AMD EPYC, Intel Xeon)."]}